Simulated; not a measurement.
{"formula": "KAg5S3", "space_group": "P-62c", "property": "point defect", "of": {"defect": "Er on Ag's site", "site": ["Ag", "6g", 0.475, 0, 0]}, "method": {"name": "r²SCAN supercell at one k-point, searched from several starting structures in PBEsol, corrected for its size, and set against HSE06's band edges, with the 4f electrons of Er held in the core, as many as Er³⁺ has", "program": "VASP 6.6.1, with our DFT code for the band edges and the permittivity, and pydefect 0.10.1 for the correction", "known_error": "This sort of defect wasn't checked systematically, but donors' levels deeper than 0.1 eV were 0.4 eV from measured ones on average, and anion vacancies' 0.6 eV; any level at which the 4f shell of Er gains or loses an electron is missing, and so is any charge that needs one; formation energies were 0.5 eV off for Schottky and Frenkel pairs, nearly all in halides, and a like calculation of neutral oxygen vacancies was 0.8 eV off."}, "notes": ["Only the nearest neighbours are listed, so longer bonds may be left out.", "The remaining notes are on the crystal's structure and ground state.", "r²SCAN puts Cu's and Ag's filled d levels too high, so such a compound's gap is typically 0.6 to 1.1 eV too narrow, and can close."], "caution": "Some of these results are doubtful; see the notes after them.", "values": {"stable_charges": null, "transition_levels": null, "formation_energy_with_fermi_level_at_valence_band_top_eV": null, "formation_energy_with_fermi_level_in_mid_gap_eV": null}, "structure": {"cell": {"a": 13.358, "c": 7.929}, "sites": [["K", "2a", 0, 0, 0], ["K", "4f", "1/3", "2/3", 0.0006], ["Ag", "6g", 0.475, 0, 0], ["Ag", "6h", 0.3085, 0.0036, 0.25], ["Ag", "6h", 0.3574, 0.3579, 0.25], ["Ag", "12i", 0.1541, 0.8208, 0.0004], ["S", "6h", 0.0895, 0.8728, 0.25], ["S", "6h", 0.1167, 0.5397, 0.25], ["S", "6h", 0.449, 0.2239, 0.25]], "relaxed_in": "r²SCAN", "starting_structure": "a measured one from the Crystallography Open Database"}, "ground_state": {"method": "r²SCAN", "program": "our DFT code", "energy_above_hull_meV_per_atom": 0, "magnetic_order": "none"}, "notes_on_the_results": {"notes": ["Charges from +2 to 0 were calculated, in a supercell of 108 atoms whose images lie 13.4 Å apart. There, at one mean-value k-point, away from Γ, VASP relaxed twelve defect structures with PBEsol, and then, with r²SCAN, the best at each charge that the defect held. A relaxation stops, often at its first step in the second functional, once it is predicted to gain under 4 meV more in the first or 8 meV in the second, and that gain is counted. One that runs out of steps may have up to 50 meV left. The size correction (after Kumagai and Oba) uses a static permittivity of 8.8 to 10.4 by axis. Of three sites it is on the one that is lowest at a charge of +2, by 0.08 and 0.10 eV in PBEsol. Its other charges were started only there, and on another site its levels may differ. Of the four sites that Ag has, only three were calculated.", "The band edges are HSE06's, by our DFT code, 1.2 eV apart. Aligned by the mean electrostatic potential, HSE06's valence-band top lies 0.45 eV below r²SCAN's, and its conduction-band bottom 0.03 eV below r²SCAN's, whose gap is 0.79 eV with the supercell's settings. Unless it is said below, a deep level stays put while those edges move, so its depth changes by that edge's shift.", "The defect's levels aren't settled, since at a charge of 0 the whole cell rearranged. Started from the same rearrangement, the perfect supercell gains nothing that matters in PBEsol, so the rearrangement is the defect's own, and reaches too far for this cell.", "The study goes on without counting those runs of the defect, so none of the numbers below is settled. That leaves no calculated state at a charge of 0, though one there may be stable. It may lie far lower, so any formation energy below may be far too high, and any charge beyond those that were calculated is a guess. As the Fermi level rises through the gap, the defect's charge goes from +2 to +1, then 0. (+2/+1) is shallow: no deeper state of its electron was found, and a hydrogen-like model with a calculated band mass of 0.18 free-electron masses binds it by roughly 0.1 eV. (+1/0) isn't settled: at a charge of 0, a state that holds its electron may be missing. It isn't known whether the defect can turn negative.", "At a charge of +2, it has 4 S at 2.57 to 2.66 Å and 1 Ag at 3.11 Å, where Ag had 2 S at 2.40 Å and 1 Ag at 2.99 Å, and lies 1.3 Å off the site, and one Ag atom has moved 0.7 Å away from the defect's site.", "Formation energy, not settled: 2.08 eV with the Fermi level in mid-gap (0.88 eV at the valence-band top and 3.16 eV or less at the conduction-band bottom), under the conditions of growth that favour the defect most, with chemical potentials, counted from the elements at 0 K, of −5.49 eV for Er and 0.00 eV for Ag, in equilibrium with elemental Ag, solid ErAgS₂ and solid KErS₂ from the Materials Project.", "At a charge of 0 at least one starting structure didn't settle, or rearranged the whole cell, and is left out. The 4f electrons of Er are held in the core, so any band edge, level or trapping that they would bring is left out."]}, "run_times": {"this_property": ["Our DFT code, r²SCAN single point (54 atoms, 12 k-points): 67 s on 4 vCPUs (Intel Xeon).", "Our DFT code, HSE06 single point, 2 runs (54 atoms, 12 k-points): 7.3 to 8.2 min each on 32 vCPUs (Intel Xeon).", "Our DFT code, r²SCAN single point with band energies (54 atoms, 36 k-points, bands at 4 k-points): 53 s on 16 vCPUs (Intel Xeon).", "Our DFT code, r²SCAN DFPT Γ-point phonons, permittivity and Born charges with their ground state (54 atoms, 36 k-points, 96-point k-mesh for the density and further k-points of its own for the field's response): 31 min on 16 vCPUs (Intel Xeon).", "pydefect, finite-size charge corrections, 9 runs: 1 to 4 s each on 4 vCPUs (AMD EPYC), summing to 22 s.", "Its runs, timed or not, include those on the perfect crystal, and any on an element, but not those behind its hull of competing phases."]}}